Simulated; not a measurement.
{"formula": "Dy2O3", "space_group": "Ia-3", "property": "point defect", "of": {"defect": "Mg on Dy's site", "site": ["Dy", "8a", 0, 0, 0]}, "method": {"name": "r²SCAN supercell at one k-point, searched from several starting structures in PBEsol, corrected for its size, and set against HSE06's band edges, with the energies of the states that are stable or nearly so from a larger supercell of 160 atoms", "program": "VASP 6.6.1, with our DFT code for the band edges and the permittivity, and pydefect 0.10.1 for the correction", "known_error": "Twenty-four acceptors' levels were 0.26 eV from measured ones on average, and mostly too deep, and localised holes were up to 0.8 eV too deep; formation energies were 0.5 eV off for Schottky and Frenkel pairs, nearly all in halides, and a like calculation of neutral oxygen vacancies was 0.8 eV off; those tests had no larger supercell, with which 21 acceptors' error fell from 0.22 to 0.16 eV."}, "notes": ["Aligned by the mean electrostatic potential, HSE06's valence-band top lies 0.71 eV below r²SCAN's, and its conduction-band bottom 0.25 eV above r²SCAN's, whose gap is 4.52 eV with the supercell's settings. The 4f electrons of Dy are held in the core, so any band edge, level or trapping that they would bring is left out. Unless it is said below, a deep level stays put while those edges move, so its depth changes by that edge's shift.", "The remaining notes are on the crystal's structure and ground state.", "Dy is calculated as trivalent, with its 4f electrons held in the core, so their moment and levels are left out. Its PAW file is pslibrary's, regenerated with an added f projector that was set by agreement with VASP.", "The gap in r²SCAN is usually too narrow, but the 4f levels that are left out, above all Pr's and Tb's, can really lie inside a wide gap, and make the real one narrower still."], "caution": "Some of these results are doubtful; see the notes after them.", "values": {"host_band_gap_eV": 5.48, "stable_charges": [1, 0, -1], "further_charges_may_be_stable": true, "transition_levels": [{"charges": "+1/0", "above_valence_band_eV": null, "below_conduction_band_eV": null}, {"charges": "0/-1", "above_valence_band_eV": 1.15, "below_conduction_band_eV": 4.33, "kind": "hole localised at the defect"}], "formation_energy_with_fermi_level_at_valence_band_top_eV": {"+1": 1.85, "0": 2.29, "-1": 3.44}, "formation_energy_with_fermi_level_in_mid_gap_eV": 0.7, "growth_for_these_energies": {"favours_the_defect": "most", "chemical_potentials_from_elements_at_0_K_eV": {"Mg": -4.85, "Dy": -8.13}, "in_equilibrium_with": ["O₂ gas at 1000 K and 1 bar", "solid MgO from the Materials Project"]}, "unpaired_electrons_outside_4f_shells": {"+1": 0, "0": 1, "-1": 0}, "capture_of_a_carrier": {"charge_before": 0, "captures": "electron", "zero_phonon_line_eV": 4.33, "relaxation_energy_eV": 1.2, "mean_phonon_energy_meV": 51, "huang_rhys_factor": 23.7, "classical_barrier_to_nonradiative_capture_eV": 2.03, "emission_peak_if_radiative_eV": 3.13, "emission_width_at_300_K_eV": 0.67}}, "structure": {"cell": {"a": 10.598}, "sites": [["Dy", "8a", 0, 0, 0], ["Dy", "24d", 0.2825, 0, 0.25], ["O", "48e", 0.0986, 0.141, 0.6295]], "relaxed_in": "r²SCAN", "starting_structure": "a calculated one from the Materials Project"}, "ground_state": {"method": "r²SCAN", "program": "our DFT code", "energy_above_hull_meV_per_atom": 0, "magnetic_order_without_4f_moments": "none"}, "notes_on_the_results": {"notes": ["Charges from +3 to −1 were calculated, in a supercell of 80 atoms whose images lie 10.6 Å apart. There, at one mean-value k-point, away from Γ, VASP relaxed 42 defect structures with PBEsol, and then, with r²SCAN, the best at each charge that the defect held. A relaxation stops, often at its first step in the second functional, once it is predicted to gain under 4 meV more in the first or 8 meV in the second, and that gain is counted. One that runs out of steps may have up to 50 meV left. The size correction (after Kumagai and Oba) uses a static permittivity of 12.8. Each of two sites of Dy had its own search through the charges. The numbers here are for the site Dy1, on which the defect costs least in r²SCAN, to within 0.05 eV, at a charge of 0.", "With r²SCAN, VASP also relaxed the states that are stable or nearly so in a larger supercell, of 160 atoms whose images lie 15.0 Å apart, and corrected them likewise. That changed their energies by +0.01 eV at +1, −0.02 eV at 0 with the hole trapped and +0.02 eV at −1. The results include those changes, while the structures, the relaxation that follows a capture and any other state's energy are the first cell's. Counting from the valence-band top, the first cell alone gave (+1/0) unsettled at 0.48 eV; (0/−1) at 1.11 eV.", "The level (+1/0) isn't settled, since if the localised hole comes out too deep, it comes out too near the valence band. The crossing (+1/−1) doesn't depend on that, and lies 0.80 eV above the valence-band top. At the level (0/−1) the hole is localised on a pair of O that were 2.90 Å apart. Its energy is taken from the orbital that it empties, in the distorted cell with that orbital filled, since r²SCAN would spread it out, and moves with the valence-band top from r²SCAN to HSE06.", "At a charge of −1, it has 6 O at 2.23 to 2.28 Å, where Dy had 6 O at 2.28 Å. At a charge of +1, it has 6 O at 2.03 to 2.33 Å, where Dy had 6 O at 2.28 Å, and lies 0.3 Å off the site, and 2 O atoms have moved 0.7 Å towards the defect's site. At a charge of 0 the defect has the localised hole. It is shared by two O, which close from 2.90 to 2.54 Å and hold 39% and 37% of its orbital.", "At a charge of 0 the defect can capture an electron from the conduction-band bottom, which frees 4.33 eV. The atoms then move, by 2.7 amu^½ Å in mass-weighted distance, and give 1.20 eV to phonons, so the emission peaks at 3.13 eV. Of that relaxation, 0.33 eV is the correction for the cell's size, mostly for the ions' polarisation beyond it. The motion and its forces are only those within the cell. By the forces that set off that motion, the phonons' mean energy is 51 meV, and so the Huang–Rhys factor is 24. That makes the band 0.58 eV wide at half its height in the cold, and 0.67 eV at 300 K. The two states' parabolas cross 2.0 eV up, which is the classical barrier to capture without light. Any error in HSE06's gap passes into these energies. Stiff modes rule the phonons' mean energy, so the Huang–Rhys factor is a lower bound. In our tests in GaN, this method's emission peaks were 0.15 to 0.9 eV too low.", "The levels on the other site are only for information, and are from r²SCAN's energies in the first supercell, counted from HSE06's valence-band top. On Dy2 it costs 0.11 eV more in mid-gap, and has (+1/0) unsettled at 0.81 eV; (0/−1) at 1.26 eV.", "These further numbers aren't settled. A state at a charge of +2 isn't counted, since this method can't put a further, loosely held hole on the same footing as the trapped first one. If it is counted, then by r²SCAN's own states, at +3, +2, +1, 0 and −1, without the trapped one, (+2/+1) lies 0.56 eV above the valence-band top.", "By this method a hole also traps itself in the perfect crystal, by 0.48 eV, so no more than the rest of its depth binds it to the defect.", "These numbers aren't settled, and are only for information. Counted from the valence-band top, the runs put the level (+1/0) at 0.44 eV.", "O₂ is taken as no richer than at 1000 K and 1 bar, and all else is at 0 K. With the Fermi level less than 2.04 eV below the conduction-band bottom its energy is below zero, so it would form until it had pushed the Fermi level back.", "This Mg has no valence electron left to give once the defect's charge is −1, so at +1 the further holes are on the host's atoms, some of which may have formed a new bond. Only the nearest neighbours are listed, so longer bonds may be left out. An element's sites are numbered in the order in which the structure lists them. HSE06 often makes so wide a gap too narrow, by a few tenths of an eV or, in the widest, by over 2 eV, so levels may lie further from one edge or both than is given, and one just inside the true gap may be missed. The edges' error also passes into the formation energies of charged states, and of those with a shallow or localised carrier.", "The remaining notes are on the crystal's structure and ground state.", "Only estimates put some other structures of this formula higher, so one may still be lower. They rest partly on a stored DFT result in VASP's r²SCAN+rVV10, shifted by a fit to the scale of our DFT code's r²SCAN, and partly on a structure that a learned potential relaxed, and DFT didn't."]}, "run_times": {"this_property": ["Our DFT code, r²SCAN single point (40 atoms, 3×3×3 k-mesh): 10 s on 4 vCPUs (AMD EPYC).", "Our DFT code, HSE06 single point with band energies (40 atoms, 2×2×2 k-mesh, bands at 2 k-points): 2.6 min on 16 vCPUs (AMD EPYC).", "Our DFT code, r²SCAN single point with band energies (40 atoms, 32 k-points, bands at 4 k-points): 18 s on 4 vCPUs (AMD EPYC).", "Our DFT code, r²SCAN DFPT Γ-point phonons, permittivity and Born charges with their ground state (40 atoms, 3×3×3 k-mesh): 9.3 min on 16 vCPUs (AMD EPYC).", "pydefect, finite-size charge corrections, 62 runs: 2 to 5 s each on 4 vCPUs, summing to 2.6 min.", "Its runs, timed or not, include those on the perfect crystal, and any on an element, but not those behind its hull of competing phases."]}}